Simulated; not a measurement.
{"formula": "WOCl3", "space_group": "P4_2/mnm", "property": "Bader charges", "method": {"name": "r²SCAN+U+rVV10 (U = 3 eV on W), with Bader's analysis of the density", "program": "our DFT code", "known_error": "In our tests on over 100 crystals, our DFT code's and VASP's mean charges of an element differed by 0.01 e in the median, and by about 0.3 e at most, in perchlorates, where our DFT code's match a calculation with all the electrons."}, "notes": ["Sites are numbered by element in the order of the structure's list, and are given only where an element's atoms differ by 0.05 e or more.", "A Bader charge is not an oxidation state: in a salt it's usually smaller, and in an alloy it also counts how the atoms share the space.", "Our own script averages the atoms' charges, and gives any maximum of the density on a bond between two like atoms of a non-metal or metalloid to those atoms.", "The values leave out spin–orbit coupling.", "The remaining notes are on the crystal's structure and ground state.", "The magnetic orders were compared without spin–orbit coupling, which is strong on W, and can change which is lowest.", "r²SCAN+U+rVV10 can choose the wrong magnetic order, or give one to a crystal that really has none.", "A U can give moments to a compound with one d electron that really has none, as it does the metal SrVO₃, and VO₂, whose ions really pair."], "caution": "The crystal's structure or ground state is in some doubt; see the notes after the results.", "values": {"mean_charges_e": {"W": 2.58, "O": -1.12, "Cl": -0.49}, "charges_of_unlike_sites_e": {"Cl1": -0.54, "Cl2": -0.46}, "mean_basin_volumes_Å3": {"W": 11.1, "O": 13.4, "Cl": 28.7}}, "structure": {"cell": {"a": 10.888, "c": 3.736}, "sites": [["W", "4f", 0.1213, 0.1213, 0], ["O", "4g", 0.391, 0.609, 0], ["Cl", "4g", 0.1086, 0.8914, 0], ["Cl", "8i", 0.1122, 0.3306, 0]], "relaxed_in": "r²SCAN+U+rVV10 (U = 3 eV on W)", "starting_structure": "a calculated one from the Materials Project"}, "ground_state": {"method": "r²SCAN+U+rVV10", "program": "our DFT code", "energy_above_hull_meV_per_atom": 0, "magnetic_order": "antiferromagnetic", "kind_of_order_is_decided_in_this_method": false}, "notes_on_the_results": {"notes": ["The remaining notes are on the crystal's structure and ground state.", "The magnetic order is undecided, since the lowest states are too close to rank with confidence.", "The gap depends on the order: in r²SCAN+U+rVV10 and on the same k-points, another state, with a net moment of 1.0 μB per formula unit, has a gap that is 0.38 eV narrower.", "The gap in r²SCAN+U+rVV10 may be too narrow, but a U on Mo or W can also open a gap in a crystal that is really a metal."]}, "run_times": {"this_property": ["Our DFT code, r²SCAN+U+rVV10 single point with Bader charges (20 atoms, 80 k-points, spin-polarised): 34 s on 16 vCPUs (AMD EPYC)."]}}